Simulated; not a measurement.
{"formula": "BaNbF6", "space_group": "P-1", "property": "relaxed structure and formation energy", "method": {"name": "r²SCAN", "program": "dft", "known_error": "On oxides and halides in our tests, it missed measured formation enthalpies by 0.07 eV per atom and volumes by 1% on average. Its competing phases and elements may have used any of our builds. Put on one zero, their energies agreed within 0.13 meV per atom in nine of ten, but about one magnetic run in fifty ended in another state."}, "notes": ["DFT took every step of the relaxation. No distortion of lower symmetry was looked for, except any that an order of spins or orbitals brings, so the crystal may be unstable against one.", "The hull is built from a list of measured and predicted phases of these elements, in the same method. Most of those were relaxed by a learned potential and then loosely by DFT, which in a few left the potential's cell as it was.", "In our tests the cohesive energies of 22 transition metals missed by 0.4 eV per atom on average, and a compound carries its elements' errors in proportion.", "A label such as F1 counts that element's sites, in the structure's order.", "The formation energy is relative to bcc Ba, bcc Nb and F₂ molecules.", "Its gap is called direct or indirect in the zone of the magnetic cell, which is twice as large as the crystal's primitive cell and folds its bands.", "r²SCAN can choose the wrong magnetic order, or give one to a crystal that really has none."], "caution": "Some of these results are doubtful; see the notes after them.", "structure": {"cell": {"a": 4.82, "b": 4.842, "c": 5.17, "alpha": 83.63, "beta": 97.1, "gamma": 82.55}, "sites": [["Ba", "1a", 0, 0, 0], ["Nb", "1h", 0.5, 0.5, 0.5], ["F", "2i", 0.1668, 0.728, 0.5734], ["F", "2i", 0.26, 0.4397, 0.1693], ["F", "2i", 0.435, 0.1632, 0.739]], "relaxed_in": "r²SCAN", "before_relaxation": {"source": "a calculated one from the Alexandria database", "space_group": "P-1", "cell": {"a": 5.43, "b": 5.844, "c": 6.35, "alpha": 65.3, "beta": 66.9, "gamma": 63.03}, "sites": [["Ba", "1a", 0, 0, 0], ["Nb", "1h", 0.5, 0.5, 0.5], ["F", "2i", 0.1699, 0.7149, 0.7072], ["F", "2i", 0.269, 0.5534, 0.2914], ["F", "2i", 0.4469, 0.1495, 0.7358]]}}, "values": {"formation_energy_eV_per_atom": -3.668, "energy_above_hull_meV_per_atom": 33, "cohesive_energy_eV_per_atom": 5.39, "band_gap_eV": 0.82, "gap_is_direct": false, "least_direct_gap_eV": 0.85, "density_g_per_cm3": 4.86, "volume_Å3_per_atom": 14.72, "magnetic_order": "antiferromagnetic", "kind_of_order_is_decided_in_this_method": false, "net_moment_μB_per_formula_unit": 0.0, "dimensions_of_bonding": 3, "is_polar": false, "nearest_neighbours_Å": {"Nb–F": 1.93, "Ba–F": 2.78}, "neighbours": {"Ba": "12 F at 2.78 to 3.07 Å [BaF₁₂ cuboctahedron]", "Nb": "6 F (2 at 1.93, 2 at 2.01 and 2 at 2.02 Å) [NbF₆ octahedron, angles 81 to 99°]", "F1": "1 Nb at 1.93 Å and 2 Ba at 2.84 and 3.07 Å", "F2": "1 Nb at 2.01 Å and 2 Ba at 2.78 and 2.83 Å", "F3": "1 Nb at 2.02 Å and 2 Ba at 2.78 and 2.86 Å"}, "shortest_distances_of_other_pairs_Å": {"Ba–Nb": 3.73}, "lowest_mixture_of_other_formulas": [{"formula": "BaNbF7", "space_group": "Pa-3", "share_of_atoms": 0.562, "formation_energy_eV_per_atom": -3.753, "structure_is_by_analogy": true}, {"formula": "Ba3NbF10", "space_group": "Cmcm", "share_of_atoms": 0.292, "formation_energy_eV_per_atom": -3.942, "structure_is_by_analogy": true}, {"formula": "Nb2F5", "space_group": "Im-3m", "share_of_atoms": 0.146, "formation_energy_eV_per_atom": -3.022, "structure_is_from": "the Materials Project"}], "energy_above_that_mixture_meV_per_atom": 33}, "notes_on_the_results": {"notes": ["The lowest orders that were compared lie within 1 meV per magnetic atom of each other, so in this method the crystal would order only below about 10 K, if at all, unless other pairs of spins couple more strongly.", "The crystal's relaxation moved far from the starting structure.", "Through its 12 F, Ba shares faces with 2 Nb, edges with 6 Ba, and corners with 6 Nb. Through its 6 F, Nb shares faces with 2 Ba, and corners with 6 Ba.", "Another structure of this formula, one from OQMD in space group C2/m, lies 6 meV per atom above the crystal.", "The magnetic order is undecided, since the lowest states are too close to rank with confidence.", "The gap depends on the order: in r²SCAN and on the same k-points, another state, with a net moment of 1.0 μB per formula unit, has a gap that is 0.08 eV narrower.", "Without a U, the gap in r²SCAN of a compound with moments on an open d shell can be several times too narrow."]}, "run_times": {"relaxation_and_ground_state": ["The learned potential PET-MAD, first guess at the structure, which DFT may not use (8 atoms): 25 s on 4 vCPUs (AMD EPYC).", "r²SCAN single point, 18 runs (8 atoms): from 7 s (5×5×5 k-mesh, light settings) to 16 s (120 k-points, spin-polarised, light settings) on 4 vCPUs (AMD EPYC), summing to 4.1 min.", "r²SCAN single point, 30 runs (spin-polarised): from 5 s (16 atoms, 60 k-points, light settings) to 22 s (8 atoms, 360 k-points) on 16 vCPUs (AMD EPYC), summing to 5.7 min.", "r²SCAN relaxation, 4 runs (8 atoms, spin-polarised): from 8 s (90 k-points, 2 steps) to 34 s (180 k-points, 12 steps) on 16 vCPUs (AMD EPYC), summing to 89 s.", "r²SCAN single point with band energies, 2 runs (16 atoms, 180 k-points, spin-polarised): 28 s (bands at 45 k-points) and 41 s (bands at 276 k-points) on 16 vCPUs (AMD EPYC).", "Together these used 2.5 vCPU-hours."]}}